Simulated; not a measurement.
{"formula": "TlPt2S3", "space_group": "P-3m1", "property": "spin–orbit splittings at the band edges", "method": {"name": "r²SCAN with spin–orbit coupling", "program": "dft", "known_error": "In our tests on 11 semiconductors with no atom heavier than tellurium, r²SCAN's split-off energies were typically 5% under the measured ones (in Carrier and Wei, arXiv:cond-mat/0403409), while its gaps are usually too narrow, and its spin splittings have had only one test against measurement (Sakano et al., arXiv:1205.3005)."}, "notes": ["The bands, and so the gap, were made self-consistent with spin–orbit coupling, with no atom moved.", "The crystal has an inversion, which with time reversal keeps every level twofold, so no band's spins are split.", "Coordinates of k are in the reciprocal axes of the conventional cell."], "caution": "The crystal's structure or ground state is in some doubt; see the notes after the results.", "structure": {"cell": {"a": 7.136, "c": 6.079}, "sites": [["Tl", "2d", "1/3", "2/3", 0.3736], ["Pt", "1a", 0, 0, 0], ["Pt", "3e", 0.5, 0, 0], ["S", "6i", 0.1698, 0.8302, 0.8075]], "relaxed_in": "r²SCAN", "starting_structure": "a calculated one from the Materials Project"}, "values": {"r²SCAN_gap_without_the_coupling_eV": 1.14, "r²SCAN_gap_with_the_coupling_eV": 1.06, "valence_top_at": "M", "conduction_bottom_at": "near k = (0, 0.43, 0.07)", "valence_spin_splitting_meV": 0, "valence_spin_splitting_coefficient_α_eV_Å": 0, "conduction_spin_splitting_meV": 0, "conduction_spin_splitting_coefficient_α_eV_Å": 0}, "ground_state": {"method": "r²SCAN", "program": "dft", "energy_above_hull_meV_per_atom": 0, "magnetic_order": "none"}, "notes_on_the_results": {"notes": ["Without the coupling, neither edge is a threefold level that lies clear of the other bands, so no split-off energy is given.", "The remaining notes are on the crystal's structure and ground state.", "Without spin–orbit coupling, a narrow gap in r²SCAN of a compound of Sb, Te, Hg or Tl can be too wide as well as too narrow."]}, "run_times": {"this_property": ["r²SCAN+SOC single point with band energies (12 atoms, 48 k-points, with a search for the band edges over many further k-points): 11 s on 16 vCPUs (AMD EPYC)."]}}